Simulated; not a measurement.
{"step": "SiH3N(C(CH3)(NCH(CH3)2))(CH(CH3)2)* → iPr-amd* + SiH3*", "abbreviations": {"iPr-amd": "N,N'-diisopropylacetamidinate, C8H17N2"}, "face": "δ-Ni₂Si(100)", "about": "Part of a network of reactions for the thermal atomic layer deposition of Ni2Si on itself. The slab was cut from the crystal at rev-vdW-DF2's lattice (a = 5.016, b = 3.715, c = 7.040 Å), and is 6.9 Å thick, with its lowest 44% of atoms held and Ni outermost. In rev-vdW-DF2 it had the lowest surface energy, by only 1 to 3%, of 57 endings of 9 low-index faces that aren't polar, each in its smallest cell, at chemical potentials midway between those of the film's equilibria with its two neighbouring solids. In rev-vdW-DF2's tests of this slab with Cl, CO and an adatom, a finer k-mesh than the energies' moved an energy of adsorption by up to 0.007 eV (0.5%), a wider cell (where the site was the same) by 0.009 eV (0.7%), and more held layers by 0.07 eV (5.0%), where the percentages are of those energies' mean size. The film is taken to be this form of the crystal, though it may grow in another, or be amorphous.", "method": "Plane-wave PAW DFT in our DFT code. rev-vdW-DF2 made the structures and vibrations, from starts that learned potentials proposed, and r²SCAN+rVV10, optB88-vdW and RPBE are single points on those structures. optB88-vdW is close kin to rev-vdW-DF2, so their agreement shows little, and RPBE has no dispersion, so it binds large fragments too weakly. A star marks what is adsorbed. Each fragment is alone in its cell on a clean face, where a film that grows is crowded and rough. Energies are electronic, with no zero-point energy unless they say so. The slab is Ni72Si36, with its lowest 48 atoms held, in a cell of 1.57 nm² by 25 Å, with a dipole correction. Its k-mesh is 2×2 shifted for structures and 2×2 shifted for energies, which are extrapolated from a Gaussian smearing of 0.2 eV. Each energy had a search for lower electronic states. rev-vdW-DF2's also tested for a magnet, and the other methods have spin only where it found one. Wavenumbers are with the slab held still, so by the reduced mass the stretch of a bond to one of its atoms is too low, by up to about half where that atom is much the lighter. Reactants and products are each at their lowest found, and apart, from runs that aren't among those timed here. For a metal complex that any cycle doses, a whole silane, H2, O2, O3 and N2O, that is only among the forms in which it lands from the gas. Free molecules and solids were relaxed in rev-vdW-DF2 too, in cells and meshes of their own, and each method has one cutoff for them and the slab. Atoms count as bonded within 1.22 times the sum of their covalent radii plus 0.1 Å, and hollows of different stacking aren't told apart.", "search": "The learned potential PET-MAD began 18 scans and 40 guesses with the bonds half made, and refined the lowest, which it also tried at 24 other places. Another learned potential climbed from 32 copies of the lowest tops. DFT tried 2 of the lowest paths, and a lower one may exist. Moves between sites and conformers are taken to be faster than the step. One calculator jumped between all these structures, which is the likely cause of any warning on its trajectory's energy.", "known_errors": ["Against 15 barriers of small molecules on Ru, Rh, Ir and NiAl, derived from measurements (three are those of functionals that match molecular beams, one of them RPBE), the mean absolute error was 0.41 eV (46% of the mean size) in rev-vdW-DF2, 0.50 (55%) in r²SCAN+rVV10, 0.35 (39%) in optB88-vdW and 0.16 (18%) in RPBE. On average rev-vdW-DF2 put the 7 from the gas 0.56 eV (77%) too low, the 5 splittings on the surface 0.29 eV (31%) too low and the 3 recombinations 0.28 eV (22%) too high. In rev-vdW-DF2, 29 differences between them of over 0.2 eV (0.87 on average) were 58% off, and 86% had the right sign. So rev-vdW-DF2 missed our pass mark (0.2 eV and 25%, with differences under 50% off and 85% right in sign). RPBE met it. Trends between faces are barely tested. No measured case had a halogen, a precursor or a large ligand, or was on Mo or a silicide.", "A random 162 steps were searched again on PET-MAD alone, about three times as hard and from another seed. In rev-vdW-DF2 its top was over 0.1 eV lower (about 14% of a typical barrier) in 24, and that much higher in 11. Only 10 of the lower ones were converged saddles that lead to the products, and those were at most 0.5 eV lower.", "As a test of the program alone, VASP made r²SCAN+rVV10 single points on the same structures for 1099 steps of smaller fragments without spin. Its barriers differed from our DFT code's by a mean 0.004 eV (0.6% of their mean size), and by at most 0.03."], "outcome": "The top is a saddle that was converged on DFT's forces, with a negative curvature along its mode. DFT relaxations from its two sides gave the structures before and after it. Those could stop at 0.05 eV/Å, so either may be a shelf and no true minimum.", "top_above_the_reactants_eV": {"rev-vdW-DF2": 1.0, "r²SCAN+rVV10": 0.94, "optB88-vdW": 1.08, "RPBE": 1.21, "range": "0.27 eV, 26% of their mean size (0.14 eV without RPBE)"}, "top_above_the_free_molecule_eV": {"rev-vdW-DF2": -1.77, "r²SCAN+rVV10": -2.25, "optB88-vdW": -1.66, "RPBE": 0.52, "range": "2.77 eV, 179% of their mean size (0.59 eV without RPBE)", "signs": "differ, but only by RPBE's"}, "reaction_energy_eV": {"rev-vdW-DF2": -0.6, "r²SCAN+rVV10": -0.71, "optB88-vdW": -0.51, "RPBE": -0.56, "range": "0.20 eV, 34% of their mean size (0.20 eV without RPBE)", "signs": "agree"}, "rates": {"about": "By transition-state theory, at kT/h over the highest in free energy of the top and the two sides, with no tunnelling, diffusion or count of equivalent paths. Where two fragments meet, a constant is per site, and is to be multiplied by both coverages. The adsorbate's atoms vibrate harmonically on a rigid slab, with imaginary modes and those under 50 cm⁻¹ raised to that, which understates the entropy of what is loosely bound.", "°C": [200, 300, 400], "forward": {"rev-vdW-DF2_zero_point_change_to_the_top_eV": -0.01, "rev-vdW-DF2_prefactor_over_the_top_at_300_°C_per_s": "2.6e+12", "log10_rate_constant_per_s": {"rev-vdW-DF2": [1.8, 3.7, 5.0], "r²SCAN+rVV10": [2.5, 4.3, 5.5], "optB88-vdW": [1.0, 3.0, 4.4], "RPBE": [-0.4, 1.8, 3.4], "range": [2.9, 2.5, 2.1], "range_without_RPBE": [1.5, 1.3, 1.1]}}, "backward": {"rev-vdW-DF2_zero_point_change_to_the_top_eV": -0.01, "rev-vdW-DF2_prefactor_over_the_top_at_300_°C_per_s": "3.3e+12", "log10_rate_constant_per_s": {"rev-vdW-DF2": [-4.5, -1.5, 0.6], "r²SCAN+rVV10": [-5.0, -1.9, 0.3], "optB88-vdW": [-4.3, -1.4, 0.7], "RPBE": [-6.3, -3.0, -0.6], "range": [2.0, 1.6, 1.3], "range_without_RPBE": [0.7, 0.5, 0.4]}}, "from_the_gas": {"about": "Of an ideal gas that is trapped at every collision, and then either leaves or takes this step, on 15 sites a nm².", "collisions_per_site_and_s_at_10_Pa": [6200.0, 5600.0, 5200.0], "log10_chance_per_collision": {"rev-vdW-DF2": [0.0, 0.0, 0.0], "r²SCAN+rVV10": [0.0, 0.0, 0.0], "optB88-vdW": [0.0, 0.0, 0.0], "RPBE": [-13.3, -12.3, -11.5], "range": [13.3, 12.3, 11.5], "range_without_RPBE": [0.0, 0.0, 0.0]}}}, "in_rev-vdW-DF2": {"apart": {"SiH3N(C(CH3)(NCH(CH3)2))(CH(CH3)2)*": "N to 1 Ni; Si to 2 Ni; H to 1 Ni (×2)", "iPr-amd*": "N to 1 Ni; N to 1 Ni and 1 Si", "SiH3*": "Si to 3 Ni; H to 1 Ni (×2)"}, "along_the_path": {"before": {"eV_against_the_top_on_the_structures_mesh": -0.71, "parting_N17–Si18_Å": 1.91, "bonded": "N to 1 Ni and 1 Si; Si to 2 Ni and 1 Si; H to 1 Ni (×2)"}, "top": {"eV_against_the_top_on_the_structures_mesh": 0.0, "parting_N17–Si18_Å": 2.89, "bonded": "N to 1 Ni and 1 Si; Si to 2 Ni and 1 Si; H to 1 Ni (×2)"}, "after": {"eV_against_the_top_on_the_structures_mesh": -0.12, "parting_N17–Si18_Å": 3.64, "bonded": "N to 1 Ni and 1 Si; Si to 2 Ni and 1 Si; H to 1 Ni (×2)"}}, "at_the_top": {"bonds_to_the_slab_Å": {"N6–Si(s)": [1.88], "N6–Ni(s)": [2.11], "Si18–Ni(s)": [2.23, 2.23], "Si18–Si(s)": [2.51], "H19–Ni(s)": [1.55], "H21–Ni(s)": [1.55]}, "own_bonds_Å": {"C1–C5": 1.51, "C5–N6": 1.45, "N6–C7": 1.53, "C7–C9": 1.53, "C7–C13": 1.53, "C5–N17": 1.28, "Si18–H19": 1.71, "Si18–H20": 1.49, "Si18–H21": 1.7, "N17–C22": 1.48, "C22–C24": 1.53, "C22–C28": 1.53}, "bader_charge_e": -0.43, "bader_charges_e": {"C1": 0.0, "C5": 0.97, "N6": -1.27, "C7": 0.28, "C9": 0.01, "C13": 0.01, "N17": -1.11, "Si18": 1.72, "C22": 0.34, "C24": 0.03, "C28": 0.01}, "work_function_eV": {"clean": 4.96, "with_it": 4.16}, "d_band_centre_of_the_bonded_atoms_when_clean_eV": -1.44, "largest_move_of_a_slab_atom_Å": 0.39, "wavenumbers_cm-1": "140i 54 65 87 95 103 109 144 150 181 209 212 223 240 259 265 276 301 307 324 331 368 378 386 399 433 466 486 515 532 597 659 737 771 791 853 883 900 902 920 926 929 993 1004 1035 1086 1100 1104 1109 1111 1131 1149 1176 1278 1297 1330 1337 1344 1345 1351 1364 1367 1402 1413 1424 1425 1432 1436 1443 1444 1452 1456 1572 1697 1701 2134 2920 2921 2932 2934 2937 2942 2946 2993 2996 2998 3003 3011 3013 3015 3020 3022 3032", "structure_Å": "C1 0.00 0.00 2.56; H2 -1.04 0.30 2.36; H3 0.16 -0.97 2.07; H4 0.11 -0.13 3.65; C5 0.95 1.05 2.02; N6 1.98 0.56 1.12; C7 3.10 -0.13 1.89; H8 3.79 -0.46 1.09; C9 2.69 -1.40 2.65; H10 2.17 -1.17 3.59; H11 3.61 -1.95 2.90; H12 2.06 -2.07 2.04; C13 3.85 0.81 2.82; H14 4.66 0.25 3.31; H15 4.31 1.65 2.27; H16 3.20 1.23 3.60; N17 0.92 2.28 2.37; Si18 2.31 4.59 1.33; H19 0.63 4.84 1.54; H20 2.73 5.28 2.59; H21 3.32 3.25 1.53; C22 -0.07 2.68 3.41; H23 -0.27 1.81 4.06; C24 0.53 3.77 4.29; H25 -0.14 3.95 5.15; H26 1.51 3.48 4.68; H27 0.63 4.72 3.75; C28 -1.41 3.12 2.80; H29 -1.30 4.05 2.23; H30 -2.14 3.29 3.60; H31 -1.82 2.36 2.11; Si(s) 2.49 1.44 -0.47; Ni(s) 1.27 -0.55 -0.53; Si(s) 2.82 5.41 -0.99; Ni(s) 0.61 5.23 0.03; Ni(s) 3.65 3.40 0.02"}}, "notes": ["Whatever has over nine atoms other than H is in a wider cell than the rest. Each energy is taken against its own cell's clean slab."], "doubts": ["Some of these results are doubtful; see the notes after them."], "notes_on_the_results": {"doubts": ["On PET-MAD the molecule broke as it landed in 26 of 112 tries, so it probably also has a faster way to split than this one."]}, "run_times": ["a search for a fragment's poses with the learned potential PET-MAD (139 atoms): 3,789 s on 16 vCPUs (Intel Xeon).", "a search for a step's saddles with the learned potential PET-MAD (139 atoms): 1,855 s on 16 vCPUs (AMD EPYC).", "rev-vdW-DF2 search for a saddle and its ends in our DFT code, with the learned potential PET-MAD choosing the steps (139 atoms): 926 s on 16 vCPUs (AMD EPYC).", "rev-vdW-DF2 relaxation of a slab in our DFT code (108 atoms): 70 s on 16 vCPUs (AMD EPYC).", "rev-vdW-DF2 single point on a slab in our DFT code, with a search for lower electronic states, 3 runs (108 to 139 atoms): 65 to 863 s each on 16 vCPUs (AMD EPYC, Intel Xeon).", "r²SCAN+rVV10 single point on a slab in our DFT code, with a search for lower electronic states, 2 runs (108 to 139 atoms): 272 to 691 s each on 16 vCPUs (AMD EPYC, Intel Xeon).", "optB88-vdW single point on a slab in our DFT code, with a search for lower electronic states, 2 runs (108 to 139 atoms): 69 to 76 s each on 16 vCPUs (AMD EPYC).", "RPBE single point on a slab in our DFT code, with a search for lower electronic states, 2 runs (108 to 139 atoms): 42 to 70 s each on 16 vCPUs (AMD EPYC).", "searches for saddles and their ends with a learned potential, and not DFT (139 atoms): 37 s on one shared H100.", "rev-vdW-DF2 force constants of an adsorbate by finite differences in our DFT code, 6 runs (139 atoms): 1,134 to 1,910 s each on 16 vCPUs (AMD EPYC, Intel Xeon)."]}